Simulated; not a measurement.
{"formula": "Mg3Pd5", "space_group": "Cmmm", "property": "plasma frequency and Fermi velocity", "method": {"name": "r²SCAN", "program": "The DFT code and BoltzTraP2 26.3.1", "known_error": "In our tests on 28 metals, its plasma frequencies missed the measured ones by 13% in the median and were mostly too high, most of all in the magnets Fe and FeSn, at 1.7 and 2.6 times the measured."}, "notes": ["BoltzTraP2 interpolated the bands from 735 irreducible k-points. The sums over the Fermi surface are at 300 K, without spin–orbit coupling. The plasma frequency is Drude's, unscreened. All electrons are taken to have one mean free path λ, which isn't calculated. Correlations that make electrons heavier are left out."], "structure": {"cell": {"a": 7.093, "b": 8.3, "c": 4.184}, "sites": [["Mg", "2a", 0, 0, 0], ["Mg", "4j", 0, 0.2772, 0.5], ["Pd", "2b", 0.5, 0, 0], ["Pd", "4e", 0.25, 0.25, 0], ["Pd", "4h", 0.2237, 0, 0.5]], "relaxed_in": "r²SCAN", "starting_structure": "a calculated one from the Alexandria database"}, "values": {"plasma_frequency_eV": 5.55, "rms_fermi_velocity_1e5_m_per_s": 8.05, "resistivity_times_mean_free_path_1e-16_ohm_m2": 13.4, "lowest_plasma_frequency_eV": 5.06, "highest_plasma_frequency_eV": 5.98, "resistivity_times_mean_free_path_along_best_axis_1e-16_ohm_m2": 11.4, "resistivity_times_mean_free_path_along_worst_axis_1e-16_ohm_m2": 15.4}, "ground_state": {"method": "r²SCAN", "program": "dft", "energy_above_hull_meV_per_atom": 0, "magnetic_order": "none"}, "notes_on_the_results": {"notes": ["The plasma frequency is 5.98 eV along a, 5.57 along c and 5.06 along b, with a root mean square of 5.55. On their own k-mesh, these sums have 0.28 states per eV and atom at the Fermi level.", "The resistivity times λ is 11.4 × 10⁻¹⁶ Ω m² along a, 14.0 along c and 15.4 along b, with a harmonic mean of 13.4."]}, "run_times": {"this_property": ["r²SCAN single point with band energies (8 atoms, 360 k-points, bands at 112 k-points): 19 s on 4 vCPUs (AMD EPYC).", "r²SCAN single point with band energies, 4 runs (8 atoms, 360 k-points): from 9 s (bands at 275 k-points) to 14 s (bands at 735 k-points) on 16 vCPUs (AMD EPYC), summing to 44 s.", "BoltzTraP2, band interpolation and Boltzmann transport, 3 runs (8 atoms): from 13 s (5 bands, 112 irreducible k-points) to 16 s (6 bands, 275 irreducible k-points) on 4 vCPUs (AMD EPYC), summing to 43 s.", "Together these used 16 vCPU-minutes."]}}